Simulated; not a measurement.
{"formula": "V4GeC2Sb", "space_group": "P-6m2", "property": "plasma frequency and Fermi velocity", "method": {"name": "r²SCAN", "program": "The DFT code and BoltzTraP2 26.3.1", "known_error": "In our tests on 28 metals, its plasma frequencies missed the measured ones by 13% in the median and were mostly too high, most of all in the magnets Fe and FeSn, at 1.7 and 2.6 times the measured."}, "notes": ["BoltzTraP2 interpolated the bands from 192 irreducible k-points. The sums over the Fermi surface are at 300 K, without spin–orbit coupling. The plasma frequency is Drude's, unscreened. All electrons are taken to have one mean free path λ, which isn't calculated. Correlations that make electrons heavier are left out.", "These are the figures of the magnetic order that is given, and can change much with that order.", "The remaining notes are on the crystal's structure and ground state.", "r²SCAN can give a metal moments that are too large, or that the real one lacks, and can choose the wrong order."], "caution": "The crystal's structure or ground state is in some doubt; see the notes after the results.", "structure": {"cell": {"a": 3.091, "c": 12.264}, "sites": [["V", "2g", 0, 0, 0.321], ["V", "2h", "1/3", "2/3", 0.1556], ["Ge", "1a", 0, 0, 0], ["C", "2i", "2/3", "1/3", 0.2401], ["Sb", "1d", "1/3", "2/3", 0.5]], "relaxed_in": "r²SCAN", "starting_structure": "a calculated one from the Open Quantum Materials Database"}, "values": {"plasma_frequency_eV": 3.71, "rms_fermi_velocity_1e5_m_per_s": 3.85, "resistivity_times_mean_free_path_1e-16_ohm_m2": 15.7, "lowest_plasma_frequency_eV": 3.35, "highest_plasma_frequency_eV": 3.88, "resistivity_times_mean_free_path_along_best_axis_1e-16_ohm_m2": 14.4, "resistivity_times_mean_free_path_along_worst_axis_1e-16_ohm_m2": 19.2, "spin_polarisation_of_current_percent": -19}, "ground_state": {"method": "r²SCAN", "program": "dft", "energy_above_hull_meV_per_atom": 86, "magnetic_order": "ferromagnetic", "kind_of_order_is_decided_in_this_method": false}, "notes_on_the_results": {"notes": ["The plasma frequency is 3.88 eV in the ab plane and 3.35 along c, with a root mean square of 3.71.", "The resistivity times λ is 14.4 × 10⁻¹⁶ Ω m² in the ab plane and 19.2 along c, with a harmonic mean of 15.7.", "The mean plasma frequency is 2.36 eV for the majority spin and 2.86 eV for the minority spin, which add in squares. In these sums the two spins have 0.26 and 0.19 states per eV and atom, with root-mean-square velocities of 3.26 and 4.51 × 10⁵ m/s. With one relaxation time, the current's spin polarisation is 19%, in favour of the minority spin.", "The remaining notes are on the crystal's structure and ground state.", "The magnetic order is undecided, since the lowest states are too close to rank with confidence."]}, "run_times": {"this_property": ["r²SCAN single point with band energies, 3 runs (8 atoms, 1,024 k-points, spin-polarised): from 17 s (bands at 81 k-points) to 27 s (bands at 320 k-points) on 16 vCPUs, summing to 62 s.", "BoltzTraP2, band interpolation and Boltzmann transport, 2 runs (8 atoms, 12 bands): 8 s (81 irreducible k-points) and 10 s (192 irreducible k-points) on 4 vCPUs (AMD EPYC).", "Together these used 18 vCPU-minutes."]}}